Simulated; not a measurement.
{"material": "amorphous Zn₅₃Sn₃₀Si₁₇ oxide", "family": "amorphous oxide semiconductors", "design": {"base": "Zn", "second": "Si", "second_percent": 17, "third": "Sn", "third_percent": 30, "fourth": null, "fourth_percent": 0}, "nominal_atomic_percent": {"O": 59.51, "Si": 6.88, "Sn": 12.15, "Zn": 21.46}, "method": "One cell of this glass, which learned potentials quenched from the melt and DFT then relaxed. One cell's values scatter about the glass's. Springs kept the hot anions from pairing. So fast a quench leaves more disorder than a real glass has, and the composition may really crystallise or unmix. VASP then calculated the cells in r²SCAN+rVV10 at one k-point, without spin. A cell counts as relaxed if no force is over 0.15 eV/Å. A learned potential proposes how the ions follow a strain or a field, and directions in which it slides are pinned. That can leave one cell's modulus a fifth too high. The moduli are Voigt's averages, an upper bound. Neighbours are counted within 1.32 times the cation's usual distance to its three nearest anions, and their means are over the cations. The mean bond length averages each kind of bond's median. The formation energy is from the elements' crystals and molecules, whose runs had their own cutoff and k-meshes, with no correction. The electrons' responses are plain r²SCAN's. ε∞ is from our DFT code, by perturbation theory on a 3×3×3 mesh, with the cells as VASP had relaxed them. The ions' part of κ is VASP's, with Born charges from a finite field at one k-point. The spectrum is VASP's, of independent electrons on a 3×3×3 mesh, with the empty bands raised by HSE06's shift. Tauc's line is fitted where α is 30,000 to 200,000 per cm, and no gap is given where it ends well below the cells' lowest transitions. The index is at 633 nm, from our DFT code's ε∞, with that spectrum's dispersion.", "check_against_measurements": {"summary": "Against measurements on dense films and bulk glasses of oxides and oxynitrides, this method's mean error, and its root-mean-square error in a change, were: density 1% low and 5% (45 cases); Young's modulus 18% low and 21% (29 cases); index 1% high and 3% (34 cases); dielectric constant κ 3% low and 37% (76 cases); Tauc gap 13% low and 23% (31 cases, and 1 with no value). Over amorphous materials of all sorts, they were 1% high and 2% for 50 bond lengths, and 1% high and 13% for 53 coordination numbers. No formation energy or thermal conductivity was compared. Those cases had ε∞ from VASP's finite field at one k-point, so the index and κ with our DFT code's ε∞ haven't been compared with measurements.", "properties": {"density": {"bar": "met", "least_change_taken_as_resolved": "12%"}, "Young's modulus": {"bar": "missed, with an error in a change of 21% (23% among films), against a bar of 11% and 64% for predicting no change", "least_change_taken_as_resolved": "26%"}, "refractive index": {"bar": "missed, with an error in a change of 4.1% among films, against a bar of 3.5% and 19% for predicting no change", "least_change_taken_as_resolved": "7%"}, "dielectric constant κ": {"bar": "missed, with an error in a change of 37% (45% among films), against a bar of 15% and 90% for predicting no change", "least_change_taken_as_resolved": "57%"}, "mean bond length": {"bar": "missed, with an error in a change of 2.7% among films, against a bar of 2% and 22% for predicting no change", "least_change_taken_as_resolved": "4%"}, "mean coordination number": {"bar": "missed, with an error in a change of 13% (15% among films), against a bar of 10% and 69% for predicting no change", "least_change_taken_as_resolved": "17%"}}}, "atoms_in_the_cell": {"O": 60, "Si": 7, "Sn": 12, "Zn": 22}, "density_g_per_cm3": 5.391, "youngs_modulus_gpa": 106.993, "mean_coordination": 4.756, "mean_bond_length_angstrom": 1.971, "formation_energy_ev_per_atom": -1.92, "static_dielectric_constant": 11.905, "refractive_index": 1.967, "bulk_modulus_gpa": 103.782, "shear_modulus_gpa": 40.278, "electronic_dielectric_constant": 3.729, "hse06_gap_between_levels_at_gamma_ev": 2.686, "failures": [], "structure_from_the_learned_potential": {"cubic_cell_side_angstrom": 10.769, "positions_angstrom": {"O": [[6.009, 3.75, 2.027], [6.732, 2.364, 4.248], [4.238, 7.752, 4.921], [10.242, 1.064, 0.556], [2.417, 0.339, 1.989], [1.375, 3.513, 4.242], [4.049, 7.148, 9.859], [9.571, 2.38, 2.926], [2.306, 7.323, 7.682], [3.397, 3.809, 2.644], [7.43, 6.8, 5.945], [0.694, 4.264, 7.244], [8.72, 10.027, 10.047], [5.391, 4.204, 9.761], [10.238, 4.462, 10.071], [4.806, 6.112, 7.632], [1.776, 9.966, 7.223], [3.525, 3.288, 8.134], [3.079, 10.314, 10.226], [2.778, 8.181, 1.756], [5.956, 9.473, 10.496], [8.6, 1.253, 5.735], [2.751, 10.288, 4.6], [9.093, 9.382, 6.258], [8.343, 5.247, 2.563], [1.103, 3.057, 1.657], [9.744, 1.431, 8.771], [4.262, 3.178, 5.646], [10.243, 5.683, 4.884], [2.698, 4.77, 10.206], [6.964, 6.304, 0.065], [4.394, 6.193, 1.822], [6.961, 10.154, 4.767], [8.57, 3.884, 5.246], [4.351, 1.425, 3.62], [1.501, 5.581, 2.159], [4.621, 9.863, 2.709], [10.342, 7.107, 7.843], [4.479, 0.571, 7.949], [6.414, 7.58, 2.839], [0.526, 10.07, 9.637], [4.001, 2.423, 10.673], [9.416, 7.095, 0.211], [10.684, 10.713, 4.275], [5.984, 5.159, 4.338], [4.338, 8.699, 7.61], [6.91, 2.783, 6.998], [0.063, 9.424, 1.78], [1.871, 1.742, 6.725], [9.144, 7.796, 3.641], [1.373, 7.534, 10.418], [8.136, 10.491, 2.29], [7.025, 8.092, 8.51], [1.552, 1.937, 9.609], [5.948, 1.029, 1.42], [8.098, 3.263, 0.506], [1.097, 7.973, 5.422], [7.132, 10.744, 7.363], [6.622, 1.338, 9.675], [2.526, 5.528, 5.73]], "Si": [[7.667, 2.601, 5.576], [7.968, 10.512, 5.984], [3.8, 3.732, 9.671], [9.974, 0.262, 9.9], [3.458, 0.153, 3.259], [3.825, 7.238, 8.273], [1.829, 4.072, 2.718]], "Sn": [[2.427, 3.643, 6.284], [5.823, 9.812, 8.535], [0.737, 6.159, 6.346], [1.661, 9.403, 0.594], [8.269, 5.927, 4.42], [4.95, 3.472, 3.786], [2.53, 0.675, 8.458], [6.108, 2.718, 0.268], [9.984, 0.438, 2.495], [4.456, 7.845, 2.928], [2.752, 6.354, 0.68], [2.862, 8.737, 5.977]], "Zn": [[0.791, 8.585, 8.362], [7.897, 1.68, 8.333], [1.181, 0.571, 5.471], [5.855, 6.109, 9.352], [7.578, 8.932, 3.374], [9.907, 7.663, 1.904], [5.059, 2.323, 7.242], [10.715, 6.299, 9.729], [7.36, 0.022, 0.426], [7.904, 3.303, 2.567], [5.469, 6.266, 5.818], [2.294, 1.925, 0.706], [10.281, 3.646, 4.408], [10.319, 8.857, 4.772], [7.807, 8.071, 10.32], [8.561, 5.218, 0.289], [0.228, 3.162, 8.786], [6.346, 5.786, 1.886], [4.616, 10.56, 0.648], [8.459, 7.767, 7.262], [10.142, 3.082, 0.767], [6.288, 0.612, 3.329]]}}, "structure_relaxed_by_dft": {"cubic_cell_side_angstrom": 10.737, "positions_angstrom": {"O": [[5.992, 3.735, 2.011], [6.701, 2.354, 4.242], [4.239, 7.746, 4.907], [10.209, 1.06, 0.555], [2.357, 0.347, 2.005], [1.381, 3.503, 4.238], [4.037, 7.127, 9.844], [9.541, 2.366, 2.933], [2.281, 7.283, 7.668], [3.38, 3.805, 2.611], [7.402, 6.774, 5.928], [0.704, 4.265, 7.221], [8.691, 9.992, 10.007], [5.376, 4.203, 9.727], [10.207, 4.448, 10.027], [4.785, 6.082, 7.605], [1.767, 9.945, 7.21], [3.508, 3.272, 8.104], [3.077, 10.283, 10.206], [2.766, 8.163, 1.761], [5.956, 9.421, 10.49], [8.574, 1.243, 5.716], [2.747, 10.28, 4.612], [9.077, 9.348, 6.243], [8.343, 5.214, 2.548], [1.081, 3.06, 1.661], [9.723, 1.428, 8.729], [4.262, 3.173, 5.623], [10.228, 5.661, 4.867], [2.672, 4.758, 10.17], [6.949, 6.278, 0.061], [4.37, 6.159, 1.833], [6.927, 10.109, 4.755], [8.541, 3.876, 5.242], [4.322, 1.444, 3.592], [1.476, 5.59, 2.152], [4.588, 9.848, 2.697], [10.307, 7.089, 7.815], [4.462, 0.558, 7.923], [6.393, 7.587, 2.776], [0.529, 10.044, 9.609], [3.987, 2.42, 10.638], [9.402, 7.07, 0.211], [10.653, 10.673, 4.268], [5.967, 5.159, 4.301], [4.317, 8.667, 7.593], [6.889, 2.777, 6.99], [0.049, 9.386, 1.774], [1.854, 1.748, 6.719], [9.12, 7.756, 3.628], [1.367, 7.519, 10.388], [8.114, 10.481, 2.294], [6.986, 8.045, 8.491], [1.542, 1.933, 9.602], [5.924, 1.032, 1.42], [8.074, 3.236, 0.487], [1.118, 7.953, 5.392], [7.104, 10.7, 7.345], [6.592, 1.313, 9.64], [2.546, 5.521, 5.694]], "Si": [[7.641, 2.591, 5.563], [7.943, 10.47, 5.967], [3.786, 3.73, 9.636], [9.946, 0.265, 9.863], [3.424, 0.171, 3.257], [3.802, 7.203, 8.257], [1.813, 4.078, 2.713]], "Sn": [[2.427, 3.636, 6.254], [5.803, 9.781, 8.531], [0.754, 6.148, 6.323], [1.651, 9.38, 0.6], [8.25, 5.899, 4.407], [4.934, 3.473, 3.761], [2.524, 0.685, 8.445], [6.08, 2.707, 0.255], [9.971, 0.437, 2.49], [4.442, 7.825, 2.918], [2.747, 6.339, 0.674], [2.868, 8.729, 5.97]], "Zn": [[0.776, 8.567, 8.337], [7.878, 1.672, 8.309], [1.144, 0.561, 5.495], [5.887, 6.105, 9.281], [7.575, 8.906, 3.348], [9.927, 7.588, 1.911], [5.044, 2.301, 7.211], [10.691, 6.279, 9.69], [7.347, 0.03, 0.441], [7.877, 3.278, 2.553], [5.444, 6.256, 5.793], [2.293, 1.93, 0.726], [10.246, 3.624, 4.388], [10.297, 8.817, 4.749], [7.796, 8.055, 10.305], [8.538, 5.196, 0.266], [0.244, 3.155, 8.752], [6.329, 5.773, 1.868], [4.608, 10.503, 0.667], [8.431, 7.735, 7.245], [10.108, 3.077, 0.753], [6.265, 0.6, 3.319]]}}, "run_times": ["r²SCAN response to a field in our DFT code, 4 runs (99 to 101 atoms): 25 to 33 s each on one H100."]}